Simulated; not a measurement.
{"formula": "MgPd2Al3", "space_group": "P6/mmm", "property": "electric field gradients and quadrupole couplings", "method": {"name": "r²SCAN", "program": "our DFT code", "known_error": "In our tests on 74 crystals, 83 quadrupole couplings of various elements lay typically 10% from the measured ones, and within 25% four times in five, though small ones can be far off."}, "notes": ["The gradients are for atoms at rest. Vzz is the tensor's principal value of largest size. A coupling is the size of eQVzz/h, for the isotope's tabulated quadrupole moment Q (Stone, IAEA, INDC(NDS)-0833, 2021). A site's number counts its element's sites in the structure's order.", "The gradient at Pd is what is left of large parts that cancel. In our repeats of gradients over 0.3 × 10²¹ V/m² that passed our other checks, our DFT code's and VASP's sizes differed by over a quarter at 3 of 36 sites of Pd and 12 of 55 of Pt."], "caution": "Some of these results are doubtful; see the notes after them.", "values": {"sites": {"Mg1": {"Vzz_1e21_V_per_m2": 2.72, "asymmetry": 0.0, "isotope": "25Mg", "quadrupole_coupling_size_MHz": 13.1, "highest_NQR_line_MHz": 3.92}, "Mg2": {"Vzz_1e21_V_per_m2": 0.36, "asymmetry": 0.0, "isotope": "25Mg", "quadrupole_coupling_size_MHz": 1.75, "highest_NQR_line_MHz": 0.526}, "Pd": {"Vzz_1e21_V_per_m2": 3.82, "asymmetry": 0.69, "isotope": "105Pd", "quadrupole_coupling_size_MHz": 60.9, "highest_NQR_line_MHz": 17.0}, "Al1": {"Vzz_1e21_V_per_m2": -2.76, "asymmetry": 0.21, "Vzz_axis": "at right angles to c", "isotope": "27Al", "quadrupole_coupling_size_MHz": 9.77, "highest_NQR_line_MHz": 2.91}, "Al2": {"Vzz_1e21_V_per_m2": -2.79, "asymmetry": 0.99, "isotope": "27Al", "quadrupole_coupling_size_MHz": 9.9, "highest_NQR_line_MHz": 2.62}}}, "structure": {"cell": {"a": 9.073, "c": 4.239}, "sites": [["Mg", "1a", 0, 0, 0], ["Mg", "2d", "1/3", "2/3", 0.5], ["Pd", "6l", 0.1815, 0.363, 0], ["Al", "3f", 0.5, 0, 0], ["Al", "6k", 0.3093, 0, 0.5]], "relaxed_in": "r²SCAN", "starting_structure": "a guess, made by putting other elements into another crystal's structure, and relaxing or resizing it with learned potentials"}, "ground_state": {"method": "r²SCAN", "program": "our DFT code", "energy_above_hull_meV_per_atom": 55, "magnetic_order": "none"}, "notes_on_the_results": {"notes": ["By Löwdin's projections, Al1's p orbital along the axis of Vzz holds 0.85 electrons, and the two across it 0.84 each on average; Al2's p orbital along the axis of Vzz holds 0.89 electrons, and the two across it 0.81 each on average. These counts move charge from anions to cations, so they compare only between sites with like neighbours, and to about 0.03 electron. In our tests an imbalance of under 0.2 electron followed the gradient poorly.", "At Mg1, Mg2 and Pd, a coarser mesh of k-points may change the gradient by up to a quarter, or by 0.04 × 10²¹ V/m² where it is small.", "Where the asymmetry is near 1, Vzz's sign and axis say little."]}, "run_times": {"this_property": ["Our DFT code, r²SCAN single point with electric field gradients, 2 runs (18 atoms): 8 s (432 k-points) and 11 s (735 k-points) on 16 vCPUs (Intel Xeon).", "Our DFT code, r²SCAN single point (18 atoms, 432 k-points): 9 s on 16 vCPUs (AMD EPYC).", "Together these used 7.5 vCPU-minutes."]}}